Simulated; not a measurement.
{"formula": "CrVO4", "space_group": "Cmcm", "property": "electric field gradients and quadrupole couplings", "method": {"name": "r²SCAN+U (U = 1 eV on Cr and 1 eV on V)", "program": "dft", "known_error": "In our tests on 74 crystals, none a known magnet or with a U, 83 quadrupole couplings lay typically 10% from the measured ones, but small ones can be far off, and in four salts with nearly degenerate d orbitals Fe's Mössbauer splittings were mostly 1.6 to 3 times too large."}, "notes": ["The gradients are for atoms at rest. Vzz is the tensor's principal value of largest size. A coupling is the size of eQVzz/h, for the isotope's tabulated quadrupole moment Q (Stone, IAEA, INDC(NDS)-0833, 2021). A site's number counts its element's sites in the structure's order.", "The gradients are those of the magnetic state, whose order, uneven filling of the orbitals or slight distortion can give a site a gradient or an asymmetry that the structure's symmetry forbids. Where it makes a site's atoms differ, the largest is given. An NQR line leaves out the hyperfine field of that order, which would split it.", "The remaining notes are on the crystal's structure and ground state.", "In our tests on oxides, the gap in r²SCAN with a U missed measured ones by 0.5 eV on average, and was about as often too wide as too narrow.", "r²SCAN+U can choose the wrong magnetic order, or give one to a crystal that really has none."], "structure": {"cell": {"a": 5.57, "b": 8.248, "c": 6.014}, "sites": [["Cr", "4a", 0, 0, 0], ["V", "4c", 0, 0.3561, 0.25], ["O", "8f", 0, 0.2362, 0.0296], ["O", "8g", 0.2349, 0.9787, 0.25]], "relaxed_in": "r²SCAN+U (U = 1 eV on Cr and 1 eV on V)", "starting_structure": "a measured one from the Crystallography Open Database"}, "values": {"sites": {"Cr": {"Vzz_1e21_V_per_m2": -1.59, "asymmetry": 0.79, "isotope": "53Cr", "quadrupole_coupling_size_MHz": 5.75, "highest_NQR_line_MHz": 3.16}, "V": {"Vzz_1e21_V_per_m2": 1.95, "asymmetry": 0.08, "Vzz_axis": "along c", "isotope": "51V", "quadrupole_coupling_size_MHz": 2.46, "highest_NQR_line_MHz": 0.526}, "O1": {"Vzz_1e21_V_per_m2": 2.69, "asymmetry": 0.07, "isotope": "17O", "quadrupole_coupling_size_MHz": 1.66, "highest_NQR_line_MHz": 0.499}, "O2": {"Vzz_1e21_V_per_m2": -5.04, "asymmetry": 0.38, "isotope": "17O", "quadrupole_coupling_size_MHz": 3.12, "highest_NQR_line_MHz": 0.911}}}, "ground_state": {"method": "r²SCAN+U", "program": "dft", "energy_above_hull_meV_per_atom": 0, "magnetic_order": "antiferromagnetic"}, "notes_on_the_results": {"notes": ["By Löwdin's projections, V's d orbitals hold 3.23 electrons, and dxy + dx²−y² − (dxz + dyz)/2 − dz² is −0.01, with z along the axis of Vzz. These counts move charge from anions to cations, so they compare only between sites with like neighbours, and to about 0.03 electron. A positive imbalance makes Vzz more positive, but uneven p orbitals, which aren't counted, often outweigh it."]}, "run_times": {"this_property": ["r²SCAN+U single point with electric field gradients (12 atoms, 288 k-points, spin-polarised): 9 s on 16 vCPUs (AMD EPYC).", "r²SCAN+U single point (12 atoms, 288 k-points, spin-polarised): 14 s on 16 vCPUs (AMD EPYC).", "Together these used 6.1 vCPU-minutes."]}}